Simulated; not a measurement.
{"formula": "FePt12Zn3", "space_group": "P4/mmm", "property": "relaxed structure and formation energy", "method": {"name": "r²SCAN", "program": "our DFT code", "known_error": "On magnetic metals in our tests, it missed measured formation enthalpies by 0.08 eV per atom and volumes by 2% on average. Its competing phases and elements may have used any of our builds. Put on one zero, their energies agreed within 0.13 meV per atom in nine of ten, but about one magnetic run in fifty ended in another state."}, "notes": ["A learned potential took the relaxation's first steps, and DFT finished it. No distortion of lower symmetry was looked for, except any that an order of spins or orbitals brings, so the crystal may be unstable against one.", "The values with spin–orbit coupling rest on a further run, with no atom moved and the spins started along c. All the others leave it out. In our tests on six compounds, our DFT code and VASP differed by 0.01 eV per atom on average in the coupling's effect on the formation energy.", "The hull is built from a list of measured and predicted phases of these elements, in the same method. Most of those were relaxed by a learned potential and then loosely by DFT, which in a few left the potential's cell as it was.", "In our tests the cohesive energies of 22 transition metals missed by 0.4 eV per atom on average, and a compound carries its elements' errors in proportion.", "The states at the Fermi level are averaged over about 0.1 eV.", "A label such as Pt1 counts that element's sites, in the structure's order.", "The formation energy is relative to ferromagnetic bcc Fe, fcc Pt and hcp Zn.", "Our list of phases has no other structure of this formula, so none was compared.", "r²SCAN puts the magnetic metals Cr, Fe and Co too low in energy beside many of their compounds, so one that has been made can seem unstable, most of all where that element is among its competing phases. In our tests, the formation energies of CoSb, Co₂P, Zr₂Co, HfCo₂, FeGe, FeSi and Cr₃Si lay about 0.1 to 0.2 eV per atom above measured ones, but those of Pt's alloys with Cr or Fe (CrPt₃, FePt, FePt₃ and Fe₃Pt) lay about as far below.", "r²SCAN can give a metal moments that are too large, or that the real one lacks, and can choose the wrong order."], "caution": "Some of these results are doubtful; see the notes after them.", "structure": {"cell": {"a": 3.897, "c": 15.532}, "sites": [["Fe", "1a", 0, 0, 0], ["Pt", "1c", 0.5, 0.5, 0], ["Pt", "1d", 0.5, 0.5, 0.5], ["Pt", "2h", 0.5, 0.5, 0.249], ["Pt", "4i", 0, 0.5, 0.123], ["Pt", "4i", 0, 0.5, 0.3747], ["Zn", "1b", 0, 0, 0.5], ["Zn", "2g", 0, 0, 0.2505]], "relaxed_in": "r²SCAN", "before_relaxation": {"source": "a calculated one from the Alexandria database", "space_group": "P4/mmm", "cell": {"a": 3.934, "c": 15.634}, "sites": [["Fe", "1a", 0, 0, 0], ["Pt", "1c", 0.5, 0.5, 0], ["Pt", "1d", 0.5, 0.5, 0.5], ["Pt", "2h", 0.5, 0.5, 0.2486], ["Pt", "4i", 0, 0.5, 0.1226], ["Pt", "4i", 0, 0.5, 0.3745], ["Zn", "1b", 0, 0, 0.5], ["Zn", "2g", 0, 0, 0.2501]]}}, "values": {"formation_energy_eV_per_atom": -0.354, "energy_above_hull_meV_per_atom": 0, "cohesive_energy_eV_per_atom": 5.18, "band_gap_eV": 0.0, "states_at_fermi_level_per_eV_per_atom": 0.78, "unenhanced_sommerfeld_coefficient_mJ_per_K2_per_mol_of_atoms": 1.85, "density_g_per_cm3": 18.25, "volume_Å3_per_atom": 14.74, "magnetic_order": "antiferromagnetic", "kind_of_order_is_decided_in_this_method": false, "net_moment_μB_per_formula_unit": 0.0, "formation_energy_with_spin_orbit_eV_per_atom": -0.33, "band_gap_with_spin_orbit_eV": 0.0, "states_at_fermi_level_with_spin_orbit_per_eV_per_atom": 0.8, "dimensions_of_bonding": 3, "is_polar": false, "nearest_neighbours_Å": {"Fe–Pt": 2.73, "Pt–Pt": 2.73, "Pt–Zn": 2.74}, "neighbours": {"Fe": "12 Pt (8 at 2.73 and 4 at 2.76 Å) [cuboctahedron]", "Pt1": "8 Pt at 2.73 Å and 4 Fe at 2.76 Å [cuboctahedron]", "Pt2, Pt3 and Pt5": "8 Pt at 2.75 to 2.76 Å and 4 Zn at 2.74 to 2.76 Å [cuboctahedron]", "Pt4": "2 Fe at 2.73 Å, 8 Pt (2 at 2.73 and 6 at 2.76 Å) and 2 Zn at 2.78 Å [cuboctahedron]", "Zn1 and Zn2": "12 Pt at 2.74 to 2.78 Å [cuboctahedron]"}, "shortest_distances_of_other_pairs_Å": {"Zn–Zn": 3.88, "Fe–Zn": 3.89, "Fe–Fe": 3.9}, "lowest_mixture_of_other_formulas": [{"formula": "Pt3Zn", "space_group": "Pm-3m", "share_of_atoms": 0.5, "formation_energy_eV_per_atom": -0.364, "structure_is_from": "the Materials Project"}, {"formula": "FePt6Zn", "space_group": "P4/mmm", "share_of_atoms": 0.5, "formation_energy_eV_per_atom": -0.344, "structure_is_from": "OQMD"}], "energy_above_that_mixture_meV_per_atom": 0}, "notes_on_the_results": {"notes": ["The magnetic order is undecided, since the lowest states are too close to rank with confidence."]}, "run_times": {"relaxation_and_ground_state": ["The learned potential PET-OMat, first guess at the structure, which DFT may not use (16 atoms): 8 s on 4 vCPUs (AMD EPYC).", "Our DFT code, r²SCAN single point, 4 runs (16 atoms): from 11 s (196 k-points, light settings) to 31 s (196 k-points, spin-polarised, light settings) on 4 vCPUs (AMD EPYC), summing to 77 s.", "Our DFT code, r²SCAN single point, 11 runs (spin-polarised): from 14 s (16 atoms, 256 k-points, light settings) to 2.8 min (32 atoms, 576 k-points) on 16 vCPUs (AMD EPYC), summing to 10 min.", "Our DFT code, r²SCAN relaxation, 3 runs (spin-polarised): from 26 s (16 atoms, 196 k-points, 5 steps) to 2.2 min (32 atoms, 576 k-points, 4 steps) on 16 vCPUs (AMD EPYC), summing to 3.1 min.", "Our DFT code, r²SCAN single point with band energies (32 atoms, 576 k-points, bands at 77 k-points, spin-polarised): 2.4 min on 16 vCPUs (AMD EPYC).", "Our DFT code, r²SCAN single point with density of states (32 atoms, 64 k-points, 512-point k-mesh for the density of states, spin-polarised): 55 s on 16 vCPUs (AMD EPYC).", "Our DFT code, r²SCAN+SOC single point with density of states (32 atoms, 64 k-points, 512-point k-mesh for the density of states): 4.8 min on 16 vCPUs (AMD EPYC).", "Together these used 5.9 vCPU-hours."]}}